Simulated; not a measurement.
{"formula": "RbAgIBr6", "space_group": "Imm2", "property": "band gap", "method": {"name": "HSE06, without phonons or spin–orbit coupling", "program": "dft", "known_error": "We have no test on such magnets, and in our tests on 44 magnetic insulators of 3d metals HSE06 missed the measured gap by 0.7 eV on average."}, "notes": ["Whether the gap is direct is judged in the zone of the magnetic cell, which is twice as large as the crystal's primitive cell and folds its bands.", "HSE06 with spin–orbit coupling isn't set up here for magnets.", "Spin–orbit coupling, which is left out, may change this gap.", "The remaining notes are on the crystal's structure and ground state.", "r²SCAN+rVV10 can choose the wrong magnetic order, or give one to a crystal that really has none."], "structure": {"cell": {"a": 4.392, "b": 12.311, "c": 11.52}, "sites": [["Rb", "2a", 0, 0, 0], ["Ag", "2b", 0, 0.5, 0.1855], ["I", "2b", 0, 0.5, 0.8392], ["Br", "4d", 0, 0.3483, 0.6776], ["Br", "4d", 0, 0.3509, 0.0212], ["Br", "4d", 0, 0.3529, 0.3388]], "relaxed_in": "r²SCAN+rVV10", "starting_structure": "a calculated one from the Alexandria database"}, "values": {"band_gap_eV": 1.1, "gap_type": "indirect", "least_direct_gap_eV": 1.28, "band_gap_with_spin_orbit_eV": null, "sizes_of_the_largest_moments_within_atomic_spheres_μB": {"Ag": 0.29, "Br": 0.18}}, "ground_state": {"method": "r²SCAN+rVV10", "program": "dft", "energy_above_hull_meV_per_atom": 78, "band_gap_eV": 0.36, "band_gap_with_spin_orbit_eV": 0.35, "magnetic_order": "antiferromagnetic", "kind_of_order_is_decided_in_this_method": false}, "notes_on_the_results": {"notes": ["The remaining notes are on the crystal's structure and ground state.", "The crystal's relaxation began in space group C2 with 9 atoms in the primitive cell, and ended within 0.03 Å of the higher symmetry of space group Imm2."]}, "run_times": {"this_property": ["HSE06 single point with band energies (18 atoms, 12 k-points, bands at 5 k-points, spin-polarised): 87 s on 32 vCPUs (Intel Xeon)."]}}